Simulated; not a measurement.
{"formula": "ZrSe2", "space_group": "P6_3mc", "property": "infrared spectrum", "method": {"name": "r²SCAN+rVV10, from the harmonic vibrations at Γ and the Born charges, with the response to a field in r²SCAN", "program": "dft", "known_error": "In our tests of r²SCAN on 200 measured infrared and Raman lines of 41 crystals, half of the frequencies were within 1.6% and nine in ten within 7%, soft ones worst, but no intensity was compared with a measurement."}, "notes": ["By symmetry, the optical modes are 3E2, seen in Raman spectra alone; 2A1 + 2E1, seen in both Raman and infrared spectra; and 3B1, seen in neither.", "Only a few kinds of bond are examined in naming a mode's motion, so it may also stretch others.", "The lines are at their harmonic, transverse frequencies. Stability away from Γ wasn't calculated. Intensities are areas, averaged over directions and for a mole of the formula as it's written. A relative one has the largest as 100, and is null where symmetry forbids the line. Brackets give the direction of the field that is absorbed. Only the main shares of the kinetic energy are given."], "caution": "Some of these results are doubtful; see the notes after them.", "values": {"infrared_active_lines": 4, "strongest_line_cm-1": 115, "its_intensity_km_per_mol": 1722, "total_intensity_km_per_mol": 1777, "highest_polar_longitudinal_frequency_cm-1": 263, "lines": [{"frequency_cm-1": 19, "symmetry": "E2", "relative_intensity": null, "raman_active": true, "kinetic_energy": "Se 61%, Zr 39%"}, {"frequency_cm-1": 45, "symmetry": "B1", "relative_intensity": null, "raman_active": false, "kinetic_energy": "Se 62%, Zr 38%"}, {"frequency_cm-1": 115, "symmetry": "E1 (⊥ c)", "relative_intensity": 100, "raman_active": true, "kinetic_energy": "Zr 63%, Se 37%", "motion": "stretches Zr–Se"}, {"frequency_cm-1": 115, "symmetry": "E2", "relative_intensity": null, "raman_active": true, "kinetic_energy": "Zr 61%, Se 39%", "motion": "stretches Zr–Se"}, {"frequency_cm-1": 147, "symmetry": "E2", "relative_intensity": null, "raman_active": true, "kinetic_energy": "Se 100%"}, {"frequency_cm-1": 148, "symmetry": "E1 (⊥ c)", "relative_intensity": 0, "raman_active": true, "kinetic_energy": "Se 100%"}, {"frequency_cm-1": 190, "symmetry": "B1", "relative_intensity": null, "raman_active": false, "kinetic_energy": "Se 100%"}, {"frequency_cm-1": 195, "symmetry": "A1 (∥ c)", "relative_intensity": 0, "raman_active": true, "kinetic_energy": "Se 100%"}, {"frequency_cm-1": 251, "symmetry": "A1 (∥ c)", "relative_intensity": 3, "raman_active": true, "kinetic_energy": "Zr 63%, Se 37%", "motion": "stretches Zr–Se"}, {"frequency_cm-1": 263, "symmetry": "B1", "relative_intensity": null, "raman_active": false, "kinetic_energy": "Zr 62%, Se 38%", "motion": "stretches Zr–Se"}]}, "structure": {"cell": {"a": 3.791, "c": 12.539}, "sites": [["Zr", "2b", "1/3", "2/3", 0], ["Se", "2a", 0, 0, 0.1252], ["Se", "2b", "1/3", "2/3", 0.3752]], "relaxed_in": "r²SCAN+rVV10", "starting_structure": "a calculated one from the Open Quantum Materials Database"}, "ground_state": {"method": "r²SCAN+rVV10", "program": "dft", "energy_above_hull_meV_per_atom": 6, "magnetic_order": "none"}, "notes_on_the_results": {"notes": ["The Born charges, as means over directions and each element's atoms, are 5.37 for Zr and −2.68 for Se. A line's dipole needn't follow from the mean Born charges, since their principal values run from 1.80 to 7.15 for Zr and from −3.57 to −0.84 for Se.", "The lowest vibration at Γ, at 19 cm⁻¹, is too near zero to tell whether the crystal would distort.", "The remaining notes are on the crystal's structure and ground state.", "The crystal's relaxation began in space group Cmc2_1 with 6 atoms in the primitive cell, and ended within 0.03 Å of the higher symmetry of space group P6_3mc.", "The crystal lies 6 meV per atom above another structure of this formula, one from the Materials Project in space group P-3m1.", "At its size, the gap in r²SCAN+rVV10 is typically 20 to 40% too narrow, by our tests, and can be under half the real one."]}, "run_times": {"this_property": ["r²SCAN+rVV10 finite-difference Γ-point phonons with their ground state (6 atoms, 144 k-points): 48 s on 16 vCPUs (AMD EPYC).", "r²SCAN DFPT permittivity and Born charges with their ground state (6 atoms, 144 k-points, 588-point k-mesh for the density and further k-points of its own for the field's response): 79 s on 16 vCPUs (AMD EPYC).", "Together these used 34 vCPU-minutes."]}}